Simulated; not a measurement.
{"formula": "Gd2O2(CN2)", "space_group": "P-3m1", "property": "altermagnetism and spin splitting", "method": {"name": "r²SCAN", "program": "dft", "known_error": "Its classing of a given order agreed with a second analysis for all 137 antiferromagnets in our tests, so it is as sure as the calculated order and structure."}, "notes": ["These values belong to the calculated collinear order, which may well not be the real one, and another order would have others.", "The remaining notes are on the crystal's structure and ground state.", "The gap in r²SCAN is typically 20 to 30% too narrow, by our tests.", "r²SCAN can choose the wrong magnetic order, or give one to a crystal that really has none."], "values": {"is_altermagnet": false, "largest_spin_moment_within_a_sphere_μB": 6.85}, "structure": {"cell": {"a": 3.778, "c": 8.227}, "sites": [["Gd", "2d", "1/3", "2/3", 0.3211], ["C", "1a", 0, 0, 0], ["O", "2d", "1/3", "2/3", 0.6028], ["N", "2c", 0, 0, 0.1492]], "relaxed_in": "r²SCAN", "starting_structure": "a calculated one from the Materials Project"}, "ground_state": {"method": "r²SCAN", "program": "dft", "energy_above_hull_meV_per_atom": 0, "magnetic_order": "antiferromagnetic"}, "notes_on_the_results": {"notes": ["In the calculated order, spins are opposed in 2/3 of the Gd–Gd pairs at 3.66 Å and in 2/3 at 3.78 Å. The real crystal's pattern can be another.", "It isn't an altermagnet, since a translation takes one spin's atoms to the other's, which makes the two spins' bands the same at every k-point. None of the orders that were searched is one."]}}